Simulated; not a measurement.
{"formula": "C8H16Cl2CuHg2N8", "space_group": "P-1", "property": "band gap and magnetic moments under pressure", "method": {"name": "r²SCAN+rVV10, from cells of slightly less and more volume with the shape and atoms relaxed, at 0 K", "program": "dft", "known_error": "In our tests of r²SCAN on nine mostly stiff crystals without moments, the gap's dE/d ln V was on average 1.0 eV from the measured one and its dE/dP 7 meV per GPa, though a soft crystal's error per GPa can be many times that, and those tests say nothing of a magnet's slopes."}, "notes": ["The slopes leave out spin–orbit coupling, which can change them.", "The remaining notes are on the crystal's structure and ground state.", "Without a U, the gap in r²SCAN+rVV10 of a compound with moments on an open d shell can be several times too narrow.", "r²SCAN+rVV10 can choose the wrong magnetic order, or give one to a crystal that really has none."], "caution": "The crystal's structure or ground state is in some doubt; see the notes after the results.", "values": {"gap_slope_with_pressure_meV_per_GPa": null, "gap_slope_with_log_volume_eV": null, "least_direct_gap_slope_with_log_volume_eV": null, "log_moment_slope_with_log_volume": null, "hydrostatic_bulk_modulus_GPa": null}, "structure": {"cell": {"a": 6.135, "b": 7.853, "c": 9.955, "alpha": 71.36, "beta": 86.17, "gamma": 71.36}, "sites": [["Cu", "1a", 0, 0, 0], ["Hg", "2i", 0.3252, 0.2868, 0.5362], ["C", "2i", 0.0828, 0.8414, 0.7781], ["C", "2i", 0.1764, 0.6754, 0.9097], ["C", "2i", 0.3136, 0.2213, 0.7519], ["C", "2i", 0.3451, 0.2918, 0.3294], ["N", "2i", 0.1067, 0.0192, 0.1773], ["N", "2i", 0.2445, 0.749, 0.0142], ["N", "2i", 0.2963, 0.1852, 0.8737], ["N", "2i", 0.3505, 0.3023, 0.2105], ["H", "2i", 0.0274, 0.7977, 0.6963], ["H", "2i", 0.0394, 0.6166, 0.9549], ["H", "2i", 0.1578, 0.8945, 0.2589], ["H", "2i", 0.2144, 0.9077, 0.7343], ["H", "2i", 0.2439, 0.0687, 0.153], ["H", "2i", 0.2645, 0.6523, 0.1128], ["H", "2i", 0.3188, 0.5645, 0.8869], ["H", "2i", 0.3995, 0.7712, -0.0101], ["Cl", "2i", 0.191, 0.6756, 0.4713]], "relaxed_in": "r²SCAN+rVV10", "starting_structure": "a measured one from the Crystallography Open Database"}, "ground_state": {"method": "r²SCAN+rVV10", "program": "dft", "energy_above_hull_meV_per_atom": 236, "band_gap_eV": 1.74, "band_gap_with_spin_orbit_eV": 1.73, "magnetic_order": "ferromagnetic", "kind_of_order_is_decided_in_this_method": false}, "notes_on_the_results": {"notes": ["Under pressure the structure rearranges, with atoms moving by up to 0.13 Å, so the numbers that follow may be far off, and don't count as results. With 2% less and more volume (steps of 0.02 in ln V), and the shape and atoms relaxed, in the same magnetic order, the pressure changes by +0.26 and −0.24 GPa, which is a bulk modulus of 12.4 GPa. Each 1% of volume changes a by 0.17%, b by 0.76% and c by 0.01%, and the angles too. The r²SCAN+rVV10 gap changes by +18 meV when squeezed and by −7 meV when stretched. Those make no single slope. The squeezed side alone gives a dE/d ln V of −0.89 eV and the stretched side −0.35, and neither counts as a result. The least direct gap changes by +12 meV when squeezed and by −22 meV when stretched. Those make no single slope. The squeezed side alone gives a dE/d ln V of −0.62 eV and the stretched side −1.08, and neither counts as a result. The moments are too weak for a slope, at 0.032 μB per atom. From the squeezed cell to the stretched one, the integral of the spin density's size is 0.032, 0.032 and 0.032 μB per atom.", "The remaining notes are on the crystal's structure and ground state.", "Its volume ends 6% smaller than in the measured structure from which it began. The calculation leaves out thermal and zero-point expansion.", "The magnetic order is undecided, since the lowest states are too close to rank with confidence.", "The gap depends on the order: in r²SCAN+rVV10 and on the same k-points, another state, with opposed spins and no net moment, has a gap that is 0.06 eV wider."]}, "run_times": {"this_property": ["r²SCAN+rVV10 relaxation in a fixed cell, 11 runs (37 atoms, 108 k-points, spin-polarised): from 55 s (4 steps) to 3.5 min (7 steps) on 16 vCPUs, summing to 23 min.", "r²SCAN+rVV10 single point with band energies, 3 runs (37 atoms, 108 k-points, spin-polarised): from 33 s to 2.0 min (both of those: bands at 79 k-points) on 16 vCPUs, summing to 3.9 min.", "Together these used 7.2 vCPU-hours."]}}